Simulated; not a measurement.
{"formula": "BaLaFeTiO6", "space_group": "F-43m", "property": "Bader charges", "method": {"name": "r²SCAN+U (U = 2.5 eV on Fe and 1.4 eV on Ti), with Bader's analysis of the density", "program": "our DFT code", "known_error": "In our tests on over 100 crystals, our DFT code's and VASP's mean charges of an element differed by 0.01 e in the median, and by about 0.3 e at most, in perchlorates, where our DFT code's match a calculation with all the electrons."}, "notes": ["A Bader charge is not an oxidation state: in a salt it's usually smaller, and in an alloy it also counts how the atoms share the space.", "Our own script averages the atoms' charges, and gives any maximum of the density on a bond between two like atoms of a non-metal or metalloid to those atoms.", "The remaining notes are on the crystal's structure and ground state.", "In our tests on oxides, the gap in r²SCAN with a U missed measured ones by 0.5 eV on average, and was about as often too wide as too narrow.", "r²SCAN+U can choose the wrong magnetic order, or give one to a crystal that really has none."], "values": {"mean_charges_e": {"Ba": 1.56, "La": 2.19, "Fe": 1.93, "Ti": 2.36, "O": -1.34}, "mean_basin_volumes_Å3": {"Ba": 19.8, "La": 18.6, "Fe": 7.2, "Ti": 6.6, "O": 12.1}}, "structure": {"cell": {"a": 7.931}, "sites": [["Ba", "4a", 0, 0, 0], ["La", "4b", 0.5, 0.5, 0.5], ["Fe", "4c", 0.25, 0.25, 0.25], ["Ti", "4d", 0.75, 0.75, 0.75], ["O", "24g", 0.5034, 0.25, 0.25]], "relaxed_in": "r²SCAN+U (U = 2.5 eV on Fe and 1.4 eV on Ti)", "starting_structure": "a calculated one from the Materials Project"}, "ground_state": {"method": "r²SCAN+U", "program": "our DFT code", "energy_above_hull_meV_per_atom": 51, "magnetic_order": "antiferromagnetic"}, "run_times": {"this_property": ["Our DFT code, r²SCAN+U single point with Bader charges (20 atoms, 256 k-points, spin-polarised): 35 s on 16 vCPUs (AMD EPYC)."]}}